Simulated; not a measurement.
{"material": "amorphous SiO₂/largely crystalline HfO₂ with an oxide layer of 50% Mg and 50% Nb, at 10.9×10¹⁴ cations/cm²", "family": "thinner and thicker dipole layers between amorphous silica and largely crystalline hafnia", "design": {"dopant": "Mg", "codopant": "Nb", "share": 50, "cations": 12}, "added_cations_1e14_per_cm2": {"Mg": 5.44, "Nb": 5.44}, "method": "Learned potentials made this structure. NEP89 quenched the two films, and PET-MAD relaxed them, and then, with every mass set to 25 u, melted the middle of the stack at 5000 K, held it at 3200 K for 4.5 ps, cooled it to 1400 K in 9 ps and then to 100 K, and relaxed it. r²SCAN at 500 eV (PAW, Γ point, dipole correction) then relaxed it for up to 12 steps, towards 0.12 eV/Å. Atoms tagged 0 stayed where the potentials put them, and those tagged 2 moved as one body. The undoped stacks' and crystalline oxides' values were calculated beforehand in the DFT code, with the same PAW files. A threshold shift is the vacuum step of a blank, which is the same stack with a layer of HfO₂, less this stack's. The blank's layer has as many cations as this one. What HSE06 adds to the blank is taken from a blank with eight. No cell was tested for whether bonds still join the silica to the hafnia.", "check_against_measurements": "At this dose the method failed its check. With La, Al and Y, mean shifts from the blank were 0.37 V off, where predicting no shift gives 0.29, though the three came out in the measured order. From the stack with no layer, which wasn't the check's zero, they were 0.20 V off. The measured values were interpolated or scaled from other doses, and the other elements and quantities are unchecked at this one. Measured with Mg alone, in other stacks: −0.2 V (Ritzenthaler et al., ICICDT 2015) and −0.5 V (Sato et al., VLSI Symposium 2008), both at unknown doses. No measured shift was compared for Nb.", "limits": "There is no silicon channel, gate metal or fixed charge, and the layer was put at the interface by hand. The potentials have no explicit long-range electrostatics. PET-MAD's energies favour large dipoles more than r²SCAN's do, so it probably exaggerates differences between layers. The slab's free faces can set its gap. The melt's height is fixed by an assumed volume for each oxide, which the added thickness mostly repeats.", "note": "This is one small glass. Its step scatters from glass to glass by 0.6 to 1.2 V, depending on the layer, so only the mean of many is a prediction. A state's shares are as the DFT code divides it among the atoms, and another division would give other shares.", "zero_of_the_shifts": "The blank only adds HfO₂ to HfO₂, which should shift nothing, yet its vacuum step lies 0.41 ± 0.05 V from that of the stack with no layer, for an unknown cause. So the zero of these shifts is unsure by about that much, and those from the blank were mostly more negative than the measured ones. This layer's mean shift is negative from the blank and positive from the stack with no layer, so the calculation doesn't show which way it moves a threshold.", "threshold_shift_of_all_cells_V": {"mean": -0.16, "standard_error": 0.075, "cells": 128, "mean_from_the_stack_with_no_layer": 0.25}, "r2SCAN": {"vacuum_step_hafnia_less_silica_eV": -1.456, "slab_gap_eV": 3.313, "highest_filled_state_shares": {"Si": 0.0, "O": 0.94, "Hf": 0.04, "Nb": 0.0, "Mg": 0.01}, "lowest_empty_state_shares": {"Si": 0.01, "O": 0.32, "Hf": 0.02, "Nb": 0.65, "Mg": 0.0}, "threshold_shift_V": -0.396, "largest_force_left_eV_per_angstrom": 0.081, "dopants": {"Mg": {"effective_coordination_number": 4.46, "oxygen_bond_angstrom": 2.018, "share_of_its_oxygens_on_Si": 0.19, "share_of_its_oxygens_on_Hf": 0.65}, "Nb": {"effective_coordination_number": 4.42, "oxygen_bond_angstrom": 1.9, "share_of_its_oxygens_on_Si": 0.3, "share_of_its_oxygens_on_Hf": 0.48}}, "Si_O_Si_bridges": 42, "oxygens_on_one_Si": 12, "O_O_bonds": 0}, "structure_from_the_learned_potentials": {"cell_angstrom": [10.5, 10.5, 30.0], "elements": "Si O O O O O O Si O Si O O Si O Si Si O O O O O O O Si O Si Si Si O Si O O Si O Si O O O Si Si O O O O O O Si Si O O O O O O Si Si O O O O O Si Si O O O O Si O Si O Si Hf O O Hf O O Hf Hf Hf O O Hf O O Hf O O O O O O Hf Hf O O Hf O O O O O O O O Hf O O Hf O O Hf Hf O O Hf O O O O O O Hf O Hf O O O Hf O O O Hf Hf Hf Hf O O O O O Hf Hf Nb O O O O O Mg O Mg Nb O O O O O Nb O Nb Mg O Mg Mg O O O O O Nb O O Nb O Mg", "tags": "111010101010111010011001010101100011111010010110000111001101001101000001211112221112221121212212111211121112221221221211222121111212212121212222111111111111111111111111111111111", "positions_angstrom": [[3.811, 2.152, 13.64], [1.113, 0.889, 11.054], [1.581, 5.305, 13.625], [4.388, 4.452, 6.079], [2.202, 5.309, 11.045], [7.135, 4.186, 6.012], [6.086, 6.847, 14.12], [8.097, 5.47, 6.387], [6.703, 0.904, 12.216], [2.338, 1.19, 5.823], [6.529, 1.112, 9.802], [5.652, 2.505, 7.456], [5.584, 7.737, 9.657], [6.916, 6.825, 9.759], [8.475, 5.514, 11.792], [0.326, 8.301, 8.448], [8.302, 9.728, 11.076], [5.387, 7.601, 8.056], [7.51, 8.94, 6.99], [5.332, 8.428, 16.132], [2.502, 8.807, 15.162], [2.685, 3.723, 7.791], [7.8, 0.941, 7.58], [0.31, 2.298, 10.821], [9.202, 10.196, 5.434], [6.842, 10.42, 10.895], [0.176, 9.542, 5.766], [1.102, 4.778, 12.175], [9.549, 5.746, 5.686], [2.732, 0.908, 10.996], [8.504, 7.164, 11.772], [5.148, 8.707, 5.794], [6.307, 1.23, 8.228], [0.181, 9.492, 7.38], [1.779, 8.688, 11.084], [7.508, 4.711, 12.884], [9.535, 8.144, 9.427], [4.255, 7.038, 10.275], [7.316, 5.395, 9.095], [5.132, 10.328, 6.051], [4.353, 9.029, 18.97], [1.743, 5.409, 5.851], [5.978, 4.854, 8.292], [10.061, 5.223, 11.922], [0.517, 6.892, 7.658], [3.257, 1.623, 9.618], [3.422, 6.304, 11.447], [0.481, 6.482, 6.084], [0.49, 7.967, 5.298], [2.345, 2.781, 5.365], [3.814, 0.568, 5.505], [5.869, 9.169, 10.405], [1.603, 8.442, 9.478], [9.269, 2.236, 11.077], [2.765, 4.144, 6.221], [6.256, 7.944, 6.726], [7.948, 4.728, 10.43], [4.514, 5.534, 12.364], [8.501, 5.274, 7.962], [5.925, 9.479, 13.749], [6.557, 0.323, 5.388], [7.849, 10.387, 6.319], [6.264, 8.304, 14.754], [0.244, 8.722, 11.669], [1.267, 0.123, 5.193], [0.883, 2.729, 9.335], [5.297, 0.058, 7.676], [2.272, 2.344, 8.536], [1.971, 1.234, 7.407], [5.749, 4.013, 6.902], [7.004, 6.656, 6.107], [9.256, 8.417, 11.014], [10.015, 2.182, 24.371], [9.755, 1.889, 19.653], [7.179, 3.89, 21.192], [0.609, 5.528, 20.598], [7.72, 5.644, 19.465], [3.617, 3.93, 24.798], [2.174, 7.429, 23.276], [4.765, 5.678, 24.364], [8.491, 7.789, 19.26], [4.191, 0.817, 14.521], [1.928, 7.335, 21.208], [10.013, 5.681, 24.38], [6.015, 5.68, 22.779], [6.057, 0.428, 24.746], [0.864, 2.315, 20.702], [9.32, 0.654, 17.051], [8.865, 7.432, 24.807], [4.718, 7.248, 20.723], [8.868, 0.438, 24.806], [8.18, 3.935, 17.617], [8.866, 3.929, 24.802], [4.764, 9.176, 24.37], [5.77, 9.239, 20.653], [0.764, 9.174, 22.795], [1.735, 0.465, 21.015], [6.298, 0.857, 14.224], [9.962, 3.95, 21.229], [0.808, 3.932, 24.744], [4.1, 0.416, 17.302], [2.546, 2.72, 14.422], [2.067, 4.007, 21.047], [3.292, 9.178, 22.982], [5.305, 5.286, 18.519], [4.742, 3.832, 20.477], [8.656, 3.648, 19.657], [8.544, 2.182, 22.982], [0.808, 0.431, 24.744], [7.43, 7.431, 23.273], [9.834, 8.037, 17.53], [3.617, 7.429, 24.797], [10.016, 9.18, 24.382], [6.019, 5.6, 20.564], [8.543, 9.183, 22.995], [3.289, 5.679, 22.981], [5.878, 2.117, 20.732], [0.771, 2.18, 22.789], [4.593, 0.591, 20.354], [7.089, 0.342, 21.173], [0.763, 5.684, 22.793], [3.296, 2.178, 22.988], [6.058, 3.936, 24.745], [2.863, 0.242, 19.098], [3.617, 0.427, 24.801], [2.474, 0.1, 15.626], [2.389, 2.256, 19.231], [1.07, 3.192, 11.978], [8.776, 5.692, 15.919], [7.431, 0.432, 23.278], [7.184, 7.687, 20.948], [8.542, 5.682, 22.992], [6.057, 7.426, 24.74], [3.305, 4.047, 19.056], [7.428, 3.932, 23.273], [3.051, 7.521, 19.62], [4.764, 2.179, 24.377], [6.879, 9.538, 18.857], [6.018, 2.186, 22.794], [3.125, 3.781, 17.072], [0.807, 7.431, 24.754], [6.018, 9.175, 22.788], [2.179, 3.929, 23.272], [2.18, 0.428, 23.274], [6.95, 5.326, 17.378], [9.944, 7.137, 20.425], [0.213, 3.13, 15.894], [2.32, 5.776, 19.084], [8.215, 1.767, 14.319], [1.743, 9.015, 19.23], [0.469, 8.946, 20.839], [7.799, 8.577, 15.173], [7.967, 2.608, 12.363], [9.194, 7.473, 15.833], [0.638, 0.545, 14.815], [1.631, 0.294, 17.424], [10.39, 7.713, 14.549], [3.532, 1.727, 12.128], [7.367, 7.158, 17.519], [5.608, 9.812, 17.357], [6.55, 0.396, 16.218], [5.566, 5.044, 13.955], [8.288, 0.576, 19.367], [6.235, 4.715, 15.74], [0.079, 9.794, 17.991], [10.086, 4.642, 16.977], [5.291, 2.906, 13.728], [9.46, 9.553, 19.648], [7.117, 2.175, 19.242], [3.896, 5.196, 14.86], [10.362, 4.662, 18.903], [9.777, 1.55, 15.532], [1.193, 5.65, 16.226], [2.954, 9.819, 11.198], [2.276, 4.388, 15.513], [2.497, 7.55, 12.105], [1.717, 7.314, 14.148]]}, "structure_after_r2SCAN": {"cell_angstrom": [10.5, 10.5, 30.0], "elements": "Si O O O O O O Si O Si O O Si O Si Si O O O O O O O Si O Si Si Si O Si O O Si O Si O O O Si Si O O O O O O Si Si O O O O O O Si Si O O O O O Si Si O O O O Si O Si O Si Hf O O Hf O O Hf Hf Hf O O Hf O O Hf O O O O O O Hf Hf O O Hf O O O O O O O O Hf O O Hf O O Hf Hf O O Hf O O O O O O Hf O Hf O O O Hf O O O Hf Hf Hf Hf O O O O O Hf Hf Nb O O O O O Mg O Mg Nb O O O O O Nb O Nb Mg O Mg Mg O O O O O Nb O O Nb O Mg", "tags": "111010101010111010011001010101100011111010010110000111001101001101000001211112221112221121212212111211121112221221221211222121111212212121212222111111111111111111111111111111111", "positions_angstrom": [[3.99, 2.099, 13.552], [1.168, 0.864, 11.049], [1.724, 5.231, 13.554], [4.388, 4.452, 6.079], [2.206, 5.278, 10.948], [7.135, 4.186, 6.012], [6.202, 6.807, 13.827], [8.097, 5.47, 6.387], [6.76, 0.912, 12.184], [2.338, 1.19, 5.823], [6.538, 1.097, 9.796], [5.652, 2.505, 7.456], [5.606, 7.735, 9.649], [6.933, 6.818, 9.755], [8.546, 5.49, 11.758], [0.326, 8.301, 8.448], [8.325, 9.706, 11.089], [5.387, 7.601, 8.056], [7.51, 8.94, 6.99], [5.577, 8.226, 15.966], [2.789, 8.697, 15.082], [2.685, 3.723, 7.791], [7.8, 0.941, 7.58], [0.349, 2.262, 10.813], [9.202, 10.196, 5.434], [6.874, 10.41, 10.883], [0.176, 9.542, 5.766], [1.165, 4.741, 12.125], [9.549, 5.746, 5.686], [2.785, 0.862, 10.958], [8.558, 7.136, 11.756], [5.148, 8.707, 5.794], [6.307, 1.23, 8.228], [0.181, 9.492, 7.38], [1.806, 8.648, 11.061], [7.586, 4.662, 12.836], [9.537, 8.15, 9.418], [4.283, 7.015, 10.242], [7.324, 5.389, 9.089], [5.132, 10.328, 6.051], [4.611, 8.795, 18.831], [1.743, 5.409, 5.851], [5.978, 4.854, 8.292], [10.125, 5.203, 11.916], [0.517, 6.892, 7.658], [3.278, 1.617, 9.591], [3.442, 6.242, 11.37], [0.481, 6.482, 6.084], [0.49, 7.967, 5.298], [2.345, 2.781, 5.365], [3.814, 0.568, 5.505], [5.892, 9.161, 10.404], [1.616, 8.418, 9.458], [9.308, 2.205, 11.057], [2.765, 4.144, 6.221], [6.256, 7.944, 6.726], [7.996, 4.723, 10.402], [4.516, 5.423, 12.268], [8.501, 5.274, 7.962], [6.145, 9.442, 13.659], [6.557, 0.323, 5.388], [7.849, 10.387, 6.319], [6.48, 8.192, 14.575], [0.278, 8.704, 11.65], [1.267, 0.123, 5.193], [0.892, 2.715, 9.332], [5.297, 0.058, 7.676], [2.272, 2.344, 8.536], [1.971, 1.234, 7.407], [5.749, 4.013, 6.902], [7.004, 6.656, 6.107], [9.286, 8.405, 11.009], [10.259, 1.936, 24.21], [10.005, 1.644, 19.485], [7.436, 3.646, 21.028], [0.856, 5.296, 20.437], [7.973, 5.419, 19.307], [3.861, 3.684, 24.637], [2.419, 7.183, 23.115], [5.01, 5.432, 24.203], [8.743, 7.575, 19.118], [4.4, 0.793, 14.462], [2.191, 7.1, 21.042], [10.257, 5.435, 24.219], [6.259, 5.434, 22.618], [6.301, 0.182, 24.584], [1.106, 2.075, 20.538], [9.574, 0.444, 16.862], [9.109, 7.186, 24.645], [4.97, 7.004, 20.568], [9.113, 0.192, 24.645], [8.384, 3.734, 17.447], [9.11, 3.683, 24.64], [5.008, 8.93, 24.209], [6.017, 8.997, 20.507], [1.009, 8.928, 22.633], [1.974, 0.216, 20.85], [6.491, 0.793, 14.199], [10.21, 3.706, 21.061], [1.052, 3.686, 24.583], [4.335, 0.182, 17.174], [2.719, 2.672, 14.313], [2.316, 3.768, 20.887], [3.537, 8.932, 22.821], [5.552, 5.1, 18.378], [5.006, 3.585, 20.297], [8.901, 3.401, 19.488], [8.788, 1.936, 22.821], [1.053, 0.185, 24.583], [7.674, 7.185, 23.112], [10.066, 7.837, 17.391], [3.861, 7.183, 24.636], [10.26, 8.934, 24.22], [6.276, 5.364, 20.401], [8.787, 8.937, 22.834], [3.533, 5.433, 22.82], [6.132, 1.874, 20.576], [1.016, 1.934, 22.628], [4.849, 0.352, 20.204], [7.34, 0.111, 21.022], [1.007, 5.438, 22.632], [3.54, 1.932, 22.827], [6.302, 3.69, 24.584], [3.107, 0.001, 18.953], [3.862, 0.181, 24.64], [2.699, -0.01, 15.511], [2.642, 2.016, 19.085], [1.117, 3.154, 11.96], [8.976, 5.51, 15.764], [7.675, 0.186, 23.117], [7.438, 7.454, 20.8], [8.786, 5.436, 22.83], [6.301, 7.18, 24.579], [3.537, 3.809, 18.922], [7.672, 3.686, 23.112], [3.306, 7.272, 19.453], [5.008, 1.933, 24.216], [7.133, 9.3, 18.728], [6.262, 1.94, 22.633], [3.346, 3.608, 16.936], [1.051, 7.185, 24.593], [6.262, 8.929, 22.626], [2.423, 3.683, 23.111], [2.424, 0.182, 23.112], [7.182, 5.158, 17.224], [10.199, 6.904, 20.272], [0.428, 2.957, 15.774], [2.554, 5.535, 18.944], [8.406, 1.672, 14.239], [2.002, 8.766, 19.046], [0.739, 8.702, 20.669], [8.029, 8.358, 14.984], [8.015, 2.6, 12.335], [9.425, 7.289, 15.696], [0.885, 0.413, 14.63], [1.851, 0.126, 17.304], [10.664, 7.585, 14.472], [3.659, 1.629, 12.069], [7.602, 6.986, 17.39], [5.846, 9.57, 17.234], [6.787, 0.201, 16.143], [5.654, 5.012, 13.819], [8.523, 0.336, 19.233], [6.386, 4.698, 15.583], [0.312, 9.594, 17.838], [10.264, 4.448, 16.835], [5.435, 2.902, 13.616], [9.72, 9.333, 19.509], [7.364, 1.937, 19.078], [4.024, 5.251, 14.813], [10.604, 4.424, 18.747], [10.013, 1.387, 15.374], [1.355, 5.503, 16.181], [2.987, 9.769, 11.163], [2.471, 4.304, 15.424], [2.54, 7.493, 12.053], [1.998, 7.207, 14.103]]}, "run_times": ["melt and quench of 2 cells with the learned potential PET-MAD, 64 runs (177 atoms): 2,523 to 6,088 s each on 4 vCPUs (AMD EPYC, Intel Xeon).", "r²SCAN relaxation, 128 runs (177 atoms): 108 to 919 s each on 16 vCPUs (AMD EPYC, Intel Xeon).", "HSE06 single point, 4 runs (177 atoms): 481 to 632 s each on 16 vCPUs (AMD EPYC)."]}